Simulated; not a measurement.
{"formula": "C5H6BiCl4N", "space_group": "Cc", "property": "Seebeck coefficient against doping and temperature", "of": {"carriers": "holes"}, "method": {"name": "Boltzmann equation at a constant relaxation time, on r²SCAN's bands with spin–orbit coupling and without rVV10", "program": "The DFT code and BoltzTraP2 26.3.1", "known_error": "In our only tests with gaps over 1 eV in r²SCAN, on three oxides and TiCoSb, whose gaps reach 2.2 eV, it fell short of all 14 measured coefficients, typically by a third. Our checks add no k-points between the lines that a note describes, so a value can occasionally be off by several times what they show, above all where many bands cross near an edge, as in a supercell."}, "notes": ["Each mass is that of one parabolic band with as many holes and the same conductivity or Seebeck coefficient.", "The values without an axis are for grains of all orientations side by side. In so low a symmetry the axes are the conductivity's principal ones, which are found anew at each doping and temperature.", "While one sign of carrier conducts, the coefficient depends on how the relaxation time changes with energy, and not on its length. The second set of values has scattering in proportion to the density of states, which in doped crystals missed measurements by more, nearly always falling short, and sometimes had the wrong sign.", "The highest power factor is sought among the dopings of 10¹⁷ to 10²¹ per cm³ that give the coefficient the carriers' own sign, and leave the Fermi level within 0.5 eV of the gap.", "Doping only moves the Fermi level in the static crystal's bands, which is crude at 10²¹ per cm³. Phonon drag and polarons are left out, and whether the crystal can be so doped or so heated isn't calculated.", "The remaining notes are on the crystal's structure and ground state.", "Without spin–orbit coupling, the gap in r²SCAN+rVV10 of a compound of Pb, Bi or Po can be far wider than the real one, as it is in PbTe and Bi₂Te₃.", "With spin–orbit coupling a gap in r²SCAN+rVV10 is usually too narrow, so it needn't be nearer the real one than the gap without."], "structure": {"cell": {"a": 12.552, "b": 13.019, "c": 7.13, "beta": 118.15}, "sites": [["N", "4a", 0.0233, 0.1662, 0.0009], ["H", "4a", 0.0621, 0.2361, 0.0076], ["H", "4a", 0.0899, 0.0829, 0.5381], ["H", "4a", 0.1804, 0.0916, 0.0551], ["H", "4a", 0.2607, 0.4292, 0.4264], ["H", "4a", 0.3659, 0.2615, 0.4535], ["H", "4a", 0.3746, 0.4076, 0.9662], ["Bi", "4a", 0.4702, 0.0855, 0.9917], ["C", "4a", 0.037, 0.014, 0.5175], ["C", "4a", 0.0888, 0.0807, 0.028], ["C", "4a", 0.353, 0.4283, 0.454], ["C", "4a", 0.4086, 0.3353, 0.4674], ["C", "4a", 0.4174, 0.4814, 0.9776], ["Cl", "4a", 0.1033, 0.4098, 0.9301], ["Cl", "4a", 0.1093, 0.2832, 0.4515], ["Cl", "4a", 0.3275, 0.0729, 0.56], ["Cl", "4a", 0.3263, 0.2183, 0.009]], "relaxed_in": "r²SCAN+rVV10", "starting_structure": "a measured one from the Crystallography Open Database"}, "values": {"net_doping_per_cm3": [1e+18, 1e+19, 1e+20, 1e+21], "seebeck_coefficient_microvolt_per_K": {"300 K": [595, 397, 210, 78], "600 K": [694, 496, 300, 121], "900 K": [732, 534, 336, 141]}, "seebeck_coefficient_with_scattering_by_density_of_states_microvolt_per_K": {"300 K": [530, 333, 146, 19], "600 K": [624, 426, 231, 65], "900 K": [678, 480, 283, 99]}, "seebeck_coefficient_by_axis_microvolt_per_K": {"best conducting": {"300 K": [595, 398, 211, 80], "600 K": [695, 497, 302, 122], "900 K": [733, 535, 337, 141]}, "second": {"300 K": [595, 398, 211, 80], "600 K": [695, 497, 302, 122], "900 K": [733, 535, 337, 142]}, "third": {"300 K": [578, 381, 189, 36], "600 K": [659, 461, 265, 88], "900 K": [706, 508, 310, 122]}}, "conductivity_over_relaxation_time_1e18_per_ohm_m_s": {"300 K": [0.018, 0.18, 1.7, 13], "600 K": [0.014, 0.14, 1.3, 11], "900 K": [0.01, 0.1, 1.0, 8.5]}, "conductivity_over_relaxation_time_by_axis_1e18_per_ohm_m_s": {"best conducting": {"300 K": [0.027, 0.27, 2.6, 20], "600 K": [0.02, 0.2, 2.0, 16], "900 K": [0.016, 0.16, 1.5, 13]}, "second": {"300 K": [0.025, 0.25, 2.4, 19], "600 K": [0.019, 0.19, 1.9, 15], "900 K": [0.015, 0.15, 1.4, 12]}, "third": {"300 K": [0.0023, 0.023, 0.22, 1.1], "600 K": [0.0014, 0.014, 0.13, 0.82], "900 K": [0.00092, 0.0092, 0.088, 0.64]}}, "fermi_level_below_the_valence_band_top_eV": {"300 K": [-0.11, -0.05, 0.01, 0.13], "600 K": [-0.29, -0.17, -0.05, 0.1], "900 K": [-0.5, -0.32, -0.14, 0.07]}, "conductivity_mass_in_electron_masses": {"300 K": [1.6, 1.6, 1.6, 2.2], "600 K": [2.1, 2.1, 2.1, 2.6], "900 K": [2.7, 2.7, 2.8, 3.3]}, "seebeck_mass_in_electron_masses": {"300 K": [2.2, 2.2, 2.3, 2.7], "600 K": [2.4, 2.4, 2.4, 2.3], "900 K": [2.1, 2.1, 2.1, 1.9]}, "highest_power_factor_over_relaxation_time_1e10_W_per_m_K2_s": {"300 K": 9.1, "600 K": 18, "900 K": 19}, "doping_at_that_power_factor_per_cm3": {"300 K": 4e+20, "600 K": 5e+20, "900 K": 6e+20}, "seebeck_coefficient_at_that_power_factor_microvolt_per_K": {"300 K": 119, "600 K": 172, "900 K": 190}, "gap_of_these_bands_eV": 3.0}, "ground_state": {"method": "r²SCAN+rVV10", "program": "dft", "energy_above_hull_meV_per_atom": 131, "magnetic_order": "none"}, "notes_on_the_results": {"notes": ["The bands have a gap of 3.00 eV, against a gap of 3.26 eV without spin–orbit coupling.", "Within 0.3 eV of their top, the valence bands have maxima at the zone-boundary point k = (0, 1, 0) (one valley), at the zone-boundary point k = (1, 0, −0.5) (one valley, 0.09 eV lower) and at the zone-boundary point k = (0, 1, 0) (one valley, 0.10 eV lower). Here k is in the reciprocal axes of the conventional cell. Valleys with a barrier of under 15 meV between them count as one. Where two bands cross, the interpolation can make the crossing look like a valley.", "The sums count the calculated bands' states within 1.2 eV of the band edges, with BoltzTraP2's limit on the Fermi function's argument (fd._FD_XMAX) set to 60. For the second set, our script finds the mean squared velocity at each energy in bins of 0.005 meV, on up to eight randomly shifted k-meshes.", "BoltzTraP2 interpolated the bands from 1,445 k-points that symmetry leaves distinct, and misses further points near the edges by about 1 meV. The crystal's lattice planes lie up to 8.4 Å apart, so each k-point near a band edge was put on a line of 16 across the zone, at right angles to those planes. As a check, the sums were repeated with lines of half as many, with other random shifts. That changes the given tables of Seebeck coefficients and conductivities by 1% or less, with a coefficient's size taken as at least 86 μV/K and at most 500."]}, "run_times": {"this_property": ["r²SCAN single point (34 atoms, 18 k-points): 16 s on 4 vCPUs (Intel Xeon).", "r²SCAN single point (34 atoms, 72 k-points): 17 s on 16 vCPUs (Intel Xeon).", "r²SCAN single point with band energies, 2 runs (34 atoms, 18 k-points): 16 s (bands at 18 k-points) and 18 s (bands at 68 k-points) on 16 vCPUs.", "r²SCAN+SOC single point with band energies, 2 runs (34 atoms, 18 k-points): 90 s (bands at 109 k-points) and 1.9 min (bands at 26 k-points) on 16 vCPUs.", "r²SCAN+SOC single point with band energies, 6 runs (34 atoms, 18 k-points, bands at 224 k-points): 8.2 to 31 min each on 16 vCPUs (Intel Xeon), summing to 96 min.", "BoltzTraP2, band interpolation and Boltzmann transport, 2 runs (34 atoms, 30 bands): 33 s (701 irreducible k-points) and 60 s (1,445 irreducible k-points) on 4 vCPUs (AMD EPYC).", "BoltzTraP2, band interpolation and search for valleys (34 atoms, 30 bands, 107 irreducible k-points): 2 s on 4 vCPUs (Intel Xeon).", "Together these used 27 vCPU-hours."]}}